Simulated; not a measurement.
{"formula": "RbLiPaS3", "space_group": "Cmcm", "property": "magnetic ground state among collinear orders", "method": {"name": "r²SCAN+rVV10", "program": "dft", "known_error": "On compounds of Ce, Yb and the actinides in our tests, it told rightly whether a magnet has a net moment or is an antiferromagnet in 29 of 41, and gave moments to 30 of 43 that have no magnetic order. Its competing phases and elements may have used any of our builds. Put on one zero, their energies agreed within 0.13 meV per atom in nine of ten, but about one magnetic run in fifty ended in another state."}, "notes": ["The moments are spins alone, and a site's is that within a sphere whose radius is about 0.4 of its atom's shortest bond.", "The values with spin–orbit coupling rest on a further run, with no atom moved and the spins started along c. All the others leave it out.", "Few compounds of Pa have been made, so a missing competing phase is likelier than usual.", "A partly filled 5f shell has several states in r²SCAN, and a calculation can end in one that is up to 0.1 eV per atom above the lowest, with another gap and another ranking of the magnetic orders.", "The moments on protactinium are the spins alone, without the orbital moment, which opposes the spin and is usually as large or larger. The real moments on protactinium, and their order, may be quite different, or they may vanish.", "r²SCAN puts the filled 5f levels of protactinium too high and the empty ones too low, so the real gap may be much wider than r²SCAN's.", "With spin–orbit coupling a gap in r²SCAN+rVV10 is usually too narrow, so it needn't be nearer the real one than the gap without."], "caution": "Some of these results are doubtful; see the notes after them.", "structure": {"cell": {"a": 4.128, "b": 14.064, "c": 10.629}, "sites": [["Rb", "4c", 0, 0.2607, 0.25], ["Li", "4c", 0, 0.5392, 0.25], ["Pa", "4a", 0, 0, 0], ["S", "4c", 0, 0.9486, 0.25], ["S", "8f", 0, 0.3778, 0.5534]], "relaxed_in": "r²SCAN+rVV10", "starting_structure": "a calculated one from the Open Quantum Materials Database"}, "values": {"magnetic_order": "antiferromagnetic", "kind_of_order_is_decided_in_this_method": true, "net_moment_μB_per_formula_unit": 0.0, "site_moments_μB": {"Pa": [0.93, -0.93]}, "with_spin_orbit": {"sizes_of_spin_moments_μB": {"Pa": 0.85}}, "without_it_on_the_same_k_points": {"sizes_of_spin_moments_μB": {"Pa": 0.93}}, "list_of_orders": [{"order": "the ground state's order (spins opposed in all of the Pa–Pa pairs at 4.13 Å, all at 5.31 Å and half at 7.33 Å)", "energy_meV_per_magnetic_atom": -2.6}, {"order": "spins opposed in all of the Pa–Pa pairs at 4.13 Å, half at 5.31 Å and half at 7.33 Å", "energy_meV_per_magnetic_atom": -1.7}, {"order": "spins opposed in none of the Pa–Pa pairs at 4.13 Å, all at 5.31 Å and none at 7.33 Å", "energy_meV_per_magnetic_atom": -1.3}, {"order": "spins opposed in none of the Pa–Pa pairs at 4.13 Å, all at 5.31 Å and all at 7.33 Å", "energy_meV_per_magnetic_atom": -1.2}, {"order": "parallel spins", "energy_meV_per_magnetic_atom": 0}]}, "ground_state": {"method": "r²SCAN+rVV10", "program": "dft", "energy_above_hull_meV_per_atom": 0}, "notes_on_the_results": {"notes": ["By their coarse meshes of k-points, the list's energies can be several meV off.", "Spins are opposed in all of the Pa–Pa pairs at 4.13 Å and in all at 5.31 Å. The spins form alternating (112) layers, 3.2 Å apart. The pairs that S bridges at over 140° are Pa–S–Pa at 5.31 Å (150°), all opposed.", "This is the lowest state found from ten collinear starts. The list's distances and energies, per Pa, are from rougher runs with fewer k-points, on the structure relaxed from parallel spins. With the full k-points, and relaxed only where that promised a gain, this state lies 2.7 meV per Pa below parallel spins. Relaxing this order promised next to no gain, so its structure is the one to which the parallel start relaxed. The list leaves out further states, from −0.7 up."]}}